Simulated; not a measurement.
{"formula": "MgSiO3", "space_group": "P2_1/c", "property": "vacancy", "of": {"defect": "Si vacancy", "site": ["Si", "4e", 0.4567, 0.159, 0.2527], "charge": 0}, "method": {"name": "r²SCAN supercell, relaxed in a fixed cell", "program": "dft", "known_error": "In 25 pure metals the vacancy's energy was 0.3 eV from the measured one on average and up to 1.1 eV off, and five vacancies other than O's in compounds with a gap were 0.2 to 1.1 eV too low; no alloy or metallic compound was checked, and of magnetic compounds only two oxides, whose O vacancies were 0.3 and 0.9 eV too high."}, "notes": ["It is in a supercell of 120 atoms that repeats every 10.2 Å.", "In the compound the chemical potential of Si is at most its element's, and wherever it is lower, the vacancy costs less by as much.", "Only the neutral defect was calculated, though in a crystal with a gap a charged one may cost less.", "An element's sites are numbered in the order in which the structure lists them.", "The remaining notes are on the crystal's structure and ground state.", "The gap in r²SCAN is typically 20 to 30% too narrow, by our tests."], "caution": "Some of these results are doubtful; see the notes after them.", "values": {"formation_energy_with_its_atom_put_in_its_element_eV": 12.96, "the_same_with_no_atom_moved_eV": 16.15, "element_as": "Si (space group Fd-3m)", "change_of_net_moment_muB": 2.0}, "structure": {"cell": {"a": 9.375, "b": 8.81, "c": 5.166, "beta": 103.28}, "sites": [["Mg", "4e", 0.2441, 0.0127, 0.4573], ["Mg", "4e", 0.2489, 0.6536, 0.4652], ["Si", "4e", 0.0536, 0.1629, 0.825], ["Si", "4e", 0.4567, 0.159, 0.2527], ["O", "4e", 0.1057, 0.193, 0.1543], ["O", "4e", 0.1239, 0.6604, 0.7474], ["O", "4e", 0.1344, 0.0176, 0.7447], ["O", "4e", 0.3665, 0.6604, 0.1797], ["O", "4e", 0.3769, 0.5009, 0.6979], ["O", "4e", 0.3938, 0.2185, 0.5115]], "relaxed_in": "r²SCAN", "starting_structure": "a measured one from the Crystallography Open Database"}, "ground_state": {"method": "r²SCAN", "program": "dft", "energy_above_hull_meV_per_atom": 0, "magnetic_order": "none"}, "notes_on_the_results": {"notes": ["Of the sites that DFT relaxed, the cheapest is Si2.", "Relaxing moves the nearest atoms: 4 O by between 0.99 Å inwards and 0.23 Å outwards. That counts only the distance from the site, and the whole move is up to 1.50 Å. The distances that shorten by 0.4 Å or more, to under 3.6 Å, are 1 O–O from 2.74 to 1.27 Å, 1 Mg–O from 4.03 to 2.87 Å, 1 Mg–O from 3.59 to 3.01 Å, 1 Mg–O from 4.68 to 3.28 Å, 1 O–O from 2.69 to 2.20 Å, 1 O–Si from 3.96 to 3.15 Å and 5 more, which may include new bonds.", "The crystal's gap in r²SCAN is 5.64 eV, and the vacancy leaves 7.0 electrons in it, about 0.5 eV above the valence band, and 2.0 empty states in it, about 2.5 eV above the valence band. Further filled levels lie up to about 0.3 eV above the valence band.", "Many real oxides, nitrides and halides trap a hole on one or two anions beside a cation's vacancy, and a functional without exact exchange tends to spread it. So such a vacancy's empty levels may lie much deeper in the gap, and nothing here shows that it is a shallow acceptor.", "A learned potential (PET-OMat) gave DFT its first guess. It also pushed the atoms around this vacancy to look for other minima, and the lowest that it reached in that way led DFT to the same energy as another starting structure. Six further starting structures for DFT, on one of the sites, had a new bond or two between the vacancy's anions. Those gave no clearly lower form. Each guess in which two O had paired was also relaxed with spin on them from its first step. That gave the lowest form. Such a search can miss a still lower form. Also relaxed: Si2 from its first guess, 0.07 eV higher (its largest move is O's 1.60 Å, its shortest new contact is O–O at 1.43 Å and its highest filled level lies about 1.2 eV above the valence band); Si2 from a starting structure with bonded anions, 0.85 eV higher (its largest move is O's 1.48 Å, its shortest new contact is O–O at 1.34 Å and its highest filled level lies about 1.5 eV above the valence band); Si2 from a starting structure with bonded anions, 1.75 eV higher (its largest move is O's 1.31 Å, its shortest new contact is O–O at 1.41 Å and its highest filled level lies about 1.1 eV above the valence band); Si2 from a starting structure with bonded anions, 2.19 eV higher; Si2 from a starting structure with bonded anions, 2.29 eV higher; Si2 from a starting structure with bonded anions, 4.10 eV higher. Part of that comparison is only on the relaxation's coarser k-points. A further site was relaxed only with that potential, which puts Si1 higher, though it can misrank them."]}, "run_times": {"this_property": ["The learned potential PET-OMat, relaxations of a supercell with a vacancy (119 atoms, 2 defect positions): 3.0 min on 16 vCPUs (Intel Xeon).", "r²SCAN relaxation in a fixed cell, 12 runs (6 k-points): from 33 s (120 atoms, 5 steps) to 3.9 min (119 atoms, spin-polarised, 7 steps) on 16 vCPUs, summing to 21 min.", "r²SCAN single point, 22 runs: from 16 s (40 atoms, 36 k-points) to 1.7 min (119 atoms, 12 k-points, spin-polarised) on 16 vCPUs, summing to 19 min.", "r²SCAN single point, 5 runs: from 34 s (40 atoms, 18 k-points) to 7.4 min (119 atoms, 6 k-points, spin-polarised) on 4 vCPUs, summing to 24 min.", "Together these used 13 vCPU-hours.", "Its runs, timed or not, include those on the perfect crystal, but not any shared ones behind its element's energy."]}}